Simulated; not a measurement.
{"formula": "ZnSnO3", "space_group": "R3c", "property": "point defect", "of": {"defect": "Zn on Sn's site"}, "method": {"name": "r²SCAN supercell at one k-point, searched from several starting structures in PBEsol, corrected for its size, and set against HSE06's band edges", "program": "VASP 6.6.1, with our DFT code for the band edges and the permittivity, and pydefect 0.10.1 for the correction", "known_error": "This sort of defect wasn't checked systematically, but donors' levels deeper than 0.1 eV were 0.4 eV from measured ones on average, and anion vacancies' 0.6 eV; formation energies were 0.5 eV off for Schottky and Frenkel pairs, nearly all in halides, and a like calculation of neutral oxygen vacancies was 0.8 eV off."}, "notes": ["Charges from +2 to −2 were calculated, in a supercell of 80 atoms whose images lie 10.5 Å apart. There, at one mean-value k-point, away from Γ, VASP relaxed 16 defect structures with PBEsol, and then, with r²SCAN, the best at each charge that the defect held. A relaxation stops, often at its first step in the second functional, once it is predicted to gain under 4 meV more in the first or 8 meV in the second, and that gain is counted. One that runs out of steps may have up to 50 meV left. The size correction (after Kumagai and Oba) uses a static permittivity of 13 to 22 by axis.", "O₂ is taken as no richer than at 1000 K and 1 bar, and all else is at 0 K.", "The remaining notes are on the crystal's structure and ground state.", "The gap of an oxide of Zn, Cd, In or tetravalent Sn in r²SCAN is often half the real one."], "caution": "Some of these results are doubtful; see the notes after them.", "structure": {"cell": {"a": 5.27, "c": 14.02}, "sites": [["Zn", "6a", 0, 0, 0], ["Sn", "6a", 0, 0, 0.2179], ["O", "18b", 0.0358, 0.3569, 0.2876]], "relaxed_in": "r²SCAN", "starting_structure": "a calculated one from the Materials Project"}, "values": {"host_band_gap_eV": 3.14, "stable_charges": [0, -1, -2], "further_charges_may_be_stable": true, "transition_levels": [{"charges": "0/-1", "above_valence_band_eV": null, "below_conduction_band_eV": null}, {"charges": "-1/-2", "above_valence_band_eV": 1.6, "below_conduction_band_eV": 1.54}], "formation_energy_with_fermi_level_at_valence_band_top_eV": {"0": null, "-1": 4.71, "-2": 6.32}, "formation_energy_with_fermi_level_in_mid_gap_eV": 3.14, "growth_for_these_energies": {"favours_the_defect": "most", "chemical_potentials_from_elements_at_0_K_eV": {"Zn": -2.17, "Sn": -3.41}, "in_equilibrium_with": ["the phases into which the crystal would decompose, in its place", "O₂ gas at 1000 K and 1 bar", "solid ZnO from the Materials Project"]}, "opposite_growth": {"chemical_potentials_from_elements_at_0_K_eV": {"Zn": -0.47, "Sn": 0.0}, "in_equilibrium_with": ["the phases into which the crystal would decompose, in its place", "elemental Sn", "solid SnO₂ from the Materials Project"], "adds_to_formation_energy_eV": 1.7}, "unpaired_electrons": {"0": 2, "-1": 1, "-2": 0}}, "ground_state": {"method": "r²SCAN", "program": "our DFT code", "energy_above_hull_meV_per_atom": 32, "magnetic_order": "none"}, "notes_on_the_results": {"notes": ["Aligned by the mean electrostatic potential, HSE06's valence-band top lies 0.94 eV below r²SCAN's, and its conduction-band bottom 0.19 eV above r²SCAN's, whose gap is 2.01 eV with the supercell's settings. These values leave out spin–orbit coupling, which hardly changes the ground state's gap. Unless it is said below, a deep level stays put while those edges move, so its depth changes by that edge's shift.", "It isn't clear whether one of its orbitals shifts with a band edge from r²SCAN to HSE06, which leaves its donor level (between 2.47 and 2.83 eV below the conduction-band bottom) and its acceptor level (between 0.67 and 1.26 eV above the valence-band top) unsettled.", "At a charge of −2, it has 6 O at 2.04 to 2.20 Å, where Sn had 6 O at 2.04 to 2.10 Å. At a charge of −1, with one unpaired electron and 54% of the atoms' spin on four O and one Zn, it has 6 O at 2.02 to 2.19 Å, where Sn had 6 O at 2.04 to 2.10 Å. At a charge of 0, with two unpaired electrons and 54% of the atoms' spin on seven O, it has 6 O at 2.02 to 2.21 Å, where Sn had 6 O at 2.04 to 2.10 Å. At a charge of +2, it has 4 O at 1.89 to 2.00 Å, where Sn had 6 O at 2.04 to 2.10 Å (of which 2 O are now 2.32 to 2.50 Å away), and lies 0.5 Å off the site, and one O atom has moved 1.7 Å off its site.", "These energies put the crystal 32 meV per atom above its competing phases of other formulas, so it is taken as level with them, which narrows the chemical potentials' range or fixes them.", "The following capture's numbers are only for information, and aren't settled, since its level may in truth be shallow. At a charge of −2 the defect can capture a hole from the valence-band top, which frees 1.60 eV. The atoms then move, by 0.7 amu^½ Å in mass-weighted distance, and give 0.37 eV to phonons, so the emission peaks at 1.24 eV. Of that relaxation, 0.28 eV is the correction for the cell's size, mostly for the ions' polarisation beyond it. The motion and its forces are only those within the cell. By the forces that set off that motion, the phonons' mean energy is 55 meV, and so the Huang–Rhys factor is 6.6. That makes the band 0.34 eV wide at half its height in the cold, and 0.38 eV at 300 K. The two states' parabolas cross 1.0 eV up, which is the classical barrier to capture without light. Any error in HSE06's gap passes into these energies.", "The energy at a charge of +2 turns on whether one of its orbitals shifts with a band edge from r²SCAN to HSE06, so neither that nor its levels are settled. Whether a charge more positive than 0 is stable isn't known, since that turns on an energy that this method can't give.", "These numbers aren't settled, and are only for information. With the Fermi level at the valence-band top, the formation energy came out at 2.83 eV at a charge of +2, 3.38 eV at +1 and 3.45 eV at 0. Counted from the valence-band top, the runs put the level (+2/0) at 0.31 eV and the level (0/−1) at 1.26 eV.", "The depth of the level (−1/−2) is nearly all the valence-band top's move to HSE06's and the size correction, so it may in truth be shallow. Each charge's spin was chosen in PBEsol, at a k-point that splits degenerate levels, so a higher one may be the true one. This Zn has no valence electron left to give once the defect's charge is −2, so at +2 the further holes are on the host's atoms, some of which may have formed a new bond. Only the nearest neighbours are listed, so longer bonds may be left out. HSE06 often makes so wide a gap too narrow, by a few tenths of an eV or, in the widest, by over 2 eV, so levels may lie further from one edge or both than is given, and one just inside the true gap may be missed. The edges' error also passes into the formation energies of charged states, and of those with a shallow or localised carrier.", "The remaining notes are on the crystal's structure and ground state.", "Only estimates put some other structures of this formula higher, so one may still be lower. They rest partly on a stored DFT result in VASP's r²SCAN+rVV10, shifted by a fit to the scale of our DFT code's r²SCAN, and partly on a structure that a learned potential relaxed, and DFT didn't."]}, "run_times": {"this_property": ["Our DFT code, r²SCAN single point (10 atoms, 108 k-points): 4 s on 4 vCPUs (AMD EPYC).", "Our DFT code, HSE06 single point (10 atoms, 108 k-points): 14 s on 16 vCPUs (Intel Xeon).", "Our DFT code, r²SCAN single point with band energies (10 atoms, 196 k-points, bands at 4 k-points): 5 s on 4 vCPUs (AMD EPYC).", "Our DFT code, r²SCAN DFPT Γ-point phonons, permittivity and Born charges with their ground state (10 atoms, 5×5×5 k-mesh, further k-points of its own for the field's response): 28 s on 16 vCPUs (AMD EPYC).", "pydefect, finite-size charge corrections, 27 runs: 1 to 3 s each on 4 vCPUs, summing to 59 s.", "Its runs, timed or not, include those on the perfect crystal, and any on an element, but not those behind its hull of competing phases."]}}